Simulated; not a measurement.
{"formula": "C5H9N2NaO6", "space_group": "P-1", "property": "orbital make-up of the electronic states", "method": {"name": "r²SCAN+rVV10, with Löwdin's projections of the states", "program": "our DFT code", "known_error": "In our tests on 61 crystals, our DFT code and VASP agreed within 0.05 eV on a centre and 1 point on a share nine times in ten, but another choice of orbitals often changes a share by 10 to 60% of itself, and typically moves a centre by 0.1 eV, or by 0.3 for an early metal's d and 0.7 for a metal's p."}, "notes": ["Our DFT code projects the states on free atoms' orbitals, made orthogonal by Löwdin's method, and our own script averages over energy, so counts and shares are approximate.", "A shell's centre is the mean energy of the middle 80% of its filled states, over all its element's atoms, and its marks are the means around their 10% and 90% points. Its count includes its share of the bonds, so a formally empty shell has one too.", "What a shell has below the lowest energy that is counted, as in the 2s bands of N, O and F, is left out, so its count can be short.", "Energies are from the valence-band top, and states are counted down to −12 eV. A shell may have gaps between its marks, so its centre is a mean and needn't be a level. Weight in a distant band can pull a mark far out, and the centre too.", "The shares of the highest filled and the lowest empty state are means over any states that are degenerate with them. Those within 0.3 eV can differ, since a flatter band nearby can outweigh that state.", "The rest of the states lies in shells that aren't named, such as most elements' outer s, or in no orbital, as between the atoms. Most metals' empty p shells aren't projected on, so their neighbours' counts and shares take in part of that weight.", "The remaining notes are on the crystal's structure and ground state.", "The gap in r²SCAN+rVV10 is typically 20 to 30% too narrow, by our tests."], "structure": {"cell": {"a": 6.319, "b": 6.742, "c": 10.869, "alpha": 74.98, "beta": 77.78, "gamma": 77.07}, "sites": [["Na", "2i", 0.2432, 0.0985, 0.4498], ["C", "2i", 0.2557, 0.35, 0.9231], ["C", "2i", 0.3006, 0.7751, 0.0858], ["C", "2i", 0.3329, 0.2779, 0.038], ["C", "2i", 0.404, 0.3618, 0.803], ["C", "2i", 0.4385, 0.7835, 0.9669], ["O", "2i", 0.0325, 0.9239, 0.3659], ["O", "2i", 0.0913, 0.4006, 0.3214], ["O", "2i", 0.1402, 0.8794, 0.863], ["O", "2i", 0.3373, 0.4336, 0.6953], ["O", "2i", 0.4747, 0.7681, 0.5003], ["O", "2i", 0.4645, 0.8866, 0.747], ["N", "2i", 0.3444, 0.854, 0.8526], ["N", "2i", 0.374, 0.7069, 0.197], ["H", "2i", 0.0373, -0.0054, 0.7076], ["H", "2i", 0.0621, 0.5313, 0.6822], ["H", "2i", 0.0818, 0.4039, 0.9198], ["H", "2i", 0.1248, 0.8295, 0.089], ["H", "2i", 0.1539, 0.828, 0.3286], ["H", "2i", 0.1758, 0.5123, 0.2988], ["H", "2i", 0.2251, 0.2723, 0.1305], ["H", "2i", 0.4272, 0.6588, 0.5724], ["H", "2i", 0.466, 0.3017, 0.5717]], "relaxed_in": "r²SCAN+rVV10", "starting_structure": "a measured one from the Crystallography Open Database"}, "values": {"filled_shells": {"C 2p": {"electrons_per_atom": 2.6, "centre_eV": -5.24, "lower_mark_eV": -9.9, "upper_mark_eV": -1.1}, "O 2p": {"electrons_per_atom": 4.8, "centre_eV": -3.49, "lower_mark_eV": -7.7, "upper_mark_eV": -1.1}, "N 2p": {"electrons_per_atom": 2.7, "centre_eV": -5.26, "lower_mark_eV": -8.9, "upper_mark_eV": -1.0}, "H 1s": {"electrons_per_atom": 0.5, "centre_eV": -6.37, "lower_mark_eV": -8.9, "upper_mark_eV": -3.6}}, "shares_within_0.3_eV_of_the_valence_band_top_percent": {"C 2p": 54, "O 2p": 37, "N 2p": 8, "the rest": 1}, "shares_within_0.3_eV_of_the_conduction_band_bottom_percent": {"O 2p": 45, "N 2p": 28, "C 2p": 23, "H 1s": 1, "the rest": 3}, "shares_of_the_highest_filled_state_percent": {"C 2p": 57, "O 2p": 36, "N 2p": 6, "the rest": 1}, "shares_of_the_lowest_empty_state_percent": {"O 2p": 45, "N 2p": 27, "C 2p": 24, "H 1s": 1, "the rest": 3}}, "ground_state": {"method": "r²SCAN+rVV10", "program": "our DFT code", "energy_above_hull_meV_per_atom": 273, "magnetic_order": "none"}, "notes_on_the_results": {"notes": ["The remaining notes are on the crystal's structure and ground state.", "Its volume ends 6% smaller than in the measured structure from which it began. The calculation leaves out thermal and zero-point expansion."]}, "run_times": {"this_property": ["Our DFT code, r²SCAN+rVV10 single point with density of states (46 atoms, 48 k-points, 486-point k-mesh for the density of states): 95 s on 16 vCPUs (AMD EPYC)."]}}